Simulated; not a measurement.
{"formula": "Al0.633Ru0.367As", "space_group": "F-43m", "property": "random alloy", "of": {"alloy": "Al1-xRuxAs", "x": 0.367}, "method": {"name": "r²SCAN on a special quasirandom cell of 60 atoms, at 0 K and without the entropy of mixing", "program": "The DFT code, and icet 4.0 for the arrangement", "known_error": "We have no test on such alloys, and in our tests on eight alloys of two metals, the mixing energy missed the measured or fitted one by 17 meV per atom on average, and by 48 in Cu–Au."}, "notes": ["The distances are means over each shared site's 4 nearest atoms.", "The formation energy is relative to fcc Al, hcp Ru and black As (not its usual form)."], "caution": "Some of these results are doubtful; see the notes after them.", "values": {"mixing_energy_meV_per_atom": 160.3, "interaction_parameter_eV_per_shared_site": 1.381, "formation_energy_eV_per_atom": -0.215, "net_spin_moment_μB_per_atom": 0.0, "density_g_per_cm3": 4.87, "volume_Å3_per_atom": 22.0, "volume_above_vegards_law_percent": 0.9, "mean_nearest_neighbour_distances_Å": {"Al–As": 2.46, "Ru–As": 2.37}}, "structure": {"cell": {"a": 5.604}, "sites": [[{"Al": 0.633, "Ru": 0.367}, "4a", 0, 0, 0], ["As", "4c", 0.25, 0.25, 0.25]], "relaxed_in": "r²SCAN", "starting_structure": "one between the relaxed AlAs and RuAs, both begun in the structure of AlAs, which is a measured one from the Crystallography Open Database"}, "ground_state": {"method": "r²SCAN", "program": "dft", "energy_above_hull_meV_per_atom": 361}, "notes_on_the_results": {"notes": ["The cell has no gap in r²SCAN, so HSE06 wasn't run.", "Among measured and predicted phases the hull is of AlAs (F-43m), RuAs2 (Pnnm) and Ru2Al3 (I4/mmm), and lies 201 meV per atom below the end members in this structure, from which the mixing energy is taken.", "The mixing energy takes the end members on the cell's own k-points, and would be 160.4 meV per atom with them on their usual meshes. In our tests on small cells of metals, the k-points left errors of up to 4 meV per atom in the mixing energy.", "Neither end member was found to have moments, and the cell was started with parallel spins on Ru. Another cell, which was started without spin, gave a mixing energy of 160.3 meV per atom, at x = 0.367. No other start was tried, so a lower state may exist.", "The cell ended with next to no moment.", "The structure is the supercell's average, in AlAs's symmetry, and the atoms lie up to 0.30 Å from its sites. A learned potential took the relaxation's first steps, and DFT finished it."]}, "run_times": {"this_property": ["r²SCAN single point, 2 runs (2 atoms): 5 s (6×6×6 k-mesh, spin-polarised) and 5 s (9×9×9 k-mesh) on 4 vCPUs (Intel Xeon).", "r²SCAN relaxation (2 atoms, 6×6×6 k-mesh, 4 steps): 3 s on 4 vCPUs (Intel Xeon).", "r²SCAN single point with band energies, 4 runs (2 atoms, 6×6×6 k-mesh): from 3 s (bands at 12 k-points) to 4 s (bands at 11 k-points) on 4 vCPUs (Intel Xeon), summing to 15 s.", "The learned potential PET-MAD, first guess at the structure, which DFT may not use (2 atoms): 15 s on 4 vCPUs (AMD EPYC).", "r²SCAN single point, 11 runs: from 5 s (2 atoms, 6×6×6 k-mesh, spin-polarised) to 26 s (2 atoms, 2,880 k-points) on 4 vCPUs (AMD EPYC), summing to 1.9 min.", "r²SCAN single point, 2 runs (60 atoms, 96 k-points): 3.6 to 3.9 min each on 16 vCPUs (AMD EPYC).", "r²SCAN relaxation, 5 runs (2 atoms): from 5 s (1,024 k-points, 2 steps) to 13 s (17×17×17 k-mesh, 4 steps) on 4 vCPUs (AMD EPYC), summing to 49 s.", "r²SCAN relaxation, 3 runs (60 atoms, 36 k-points): from 4.1 min (6 steps) to 8.2 min (spin-polarised, 7 steps) on 16 vCPUs (AMD EPYC), summing to 19 min.", "r²SCAN single point with band energies (2 atoms, 10×10×10 k-mesh, bands at 177 k-points): 6 s on 4 vCPUs (AMD EPYC).", "The learned potential PET-OMat, relaxations of the shaken end members, with the choice of their supercell (60 atoms): 4.0 min on 4 vCPUs (AMD EPYC).", "icet and the learned potential PET-OMat, search for a special quasirandom structure, and its relaxation to start DFT from (60 atoms): 69 s on 4 vCPUs (AMD EPYC).", "Together these used 7.7 vCPU-hours.", "Its runs, timed or not, include those on its pure end members."]}}